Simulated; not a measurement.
{"property": "adsorption energy", "adsorbate": "CF3", "adsorbate_name": "trifluoromethyl radical", "adsorbate_formula": "CF3", "surface": "TiN(111), with a full layer of NH in the places of the next N", "series": ["Adsorption of CFx on TiN(111), with a full layer of NH in the places of the next N, changing the number of F"], "definition": "The energy of the slab with one adsorbate, less those of the relaxed clean slab and the free adsorbate, so that a negative one means binding. It has no zero-point, thermal or spin–orbit term.", "method": "Plane-wave PAW DFT, with a dipole correction and Gaussian smearing of 0.2 eV, extrapolated to none. r²SCAN+rVV10 relaxed the slabs at a cutoff of 570 eV with a shifted 2×2 mesh, and their energies are single points with a shifted 3×3 mesh. rev-vdW-DF2 and vdW-DF2 each relaxed the lowest structure and its references again, with no search of its own (so a looser form may be lower in it) and with the slab scaled to its own lattice, at 510 eV (570 for vdW-DF2). The free adsorbate is in a box, at Γ with 0.01 eV of smearing. The DFT code's cutoffs are the middle of a smooth edge, and its single points have its search for lower electronic states. The slab's runs have no spin, and that with the adsorbate was tested for a magnetic state.", "slab": "The slab was cut from the bulk crystal, with 7 atomic layers, of which 4 are Ti. The lowest 3 are held at the bulk's places. A held layer of O covers its back. Its cell has 48 Ti, 48 N, 12 H and 12 O, and one adsorbate on one side, which is 1.08 per nm².", "search": "The learned potential PET-MAD with D3 and another learned potential proposed poses from 208 starts and 48 further moves. DFT took a few steps in 10 trials, and went on to relax 2. The search was for the whole molecule, and didn't look for its reactions, whose products may lie much lower. Starts were put in contact, so a barrier may lie between the gas and a structure here.", "known_errors": "This sort of face wasn't checked against measurements. On others r²SCAN+rVV10 mostly bound small adsorbates too strongly, with mean errors of 23% for atoms, radicals and CO on bare metals, 31% for other molecules there and 41% on bare conducting compounds. Against the RPA on its own structures, on Cu, Ru, Mo and TiN, r²SCAN+rVV10 bound molecules more strongly by 0.42 eV on average (44%, in 38 cases), and atoms and radicals by 0.45 eV (12%, in 17). rev-vdW-DF2 did so by 21% and 13%. In 70 random cases, two searches that were at least as thorough as this one differed by over 0.05 eV in five (by up to 1.2 eV, or about 50%), and in a sixth only one of them found a minimum with the molecule whole. So a lower structure is missed in a few per cent or more. In 25 cases, 1.3 to 2 times the area moved the energy by 0.02 eV on average (1%), and 0.19 at most. On ten metallic faces two more held layers moved CO's and O's energies by 0.06 eV on average (2%), and by 0.13 at most.", "notes": ["The full, ordered layer is an idealised ending."], "adsorption_energy_eV": {"r²SCAN+rVV10": -2.42, "rev-vdW-DF2": -2.45, "vdW-DF2": -1.99}, "agreement": "The 3 functionals agree on the sign. They span 0.46 eV, or 19% of r²SCAN+rVV10's value.", "in_r²SCAN+rVV10": {"geometry": {"about": "A bond here is a distance within 0.4 Å of the sum of two covalent radii, or 0.3 Å with H.", "binding": "Its C is bonded to 1 N of the surface. It accepts 2 hydrogen bonds. Within the slab 1 N–H bond opened and 1 N–H bond formed.", "bonds_to_the_surface": {"adsorbate C (which had bonds to 3 F) to surface N (which had bonds to 1 H and 3 Ti)": {"ang": [1.35], "bond_index_ICOBI": [1.25]}}, "hydrogen_bonds_ang": [{"surface N–H···F": 2.03}, {"surface N–H···F": 2.16}], "height_of_its_lowest_C_over_the_outermost_N_ang": 1.46, "its_most_changed_bonds_free_and_adsorbed_ang": {"C–F": [[1.32, 1.394], [1.32, 1.383], [1.32, 1.382]]}, "angles_free_and_adsorbed_deg": {"at its bonded C": [[111.2, 111.2, 111.2], [101.9, 102.4, 102.8]]}, "largest_move_in_the_slab_but_for_H_ang": {"N": 0.19}, "shortest_distance_to_its_periodic_images_ang": 8.47}, "parts_of_the_energy_eV": {"straining_the_slab": 1.75, "straining_the_adsorbate": 0.69, "joining_the_two_in_those_shapes": -4.86}, "rVV10's_term_within_the_whole_eV": -0.28, "bader_charges_e": {"net_on_the_adsorbate's_atoms": 0.09, "at_its_closest_bonds_before_and_after": {"adsorbate C (which had bonds to 3 F)": [1.99, 2.1], "surface N (which had bonds to 1 H and 3 Ti)": [-1.45, -1.44]}}, "dipole_of_the_free_adsorbate_debye": 0.27, "work_function_clean_and_covered_eV": [2.49, 3.37], "moments_muB": {"free_adsorbate": 1.0, "clean_slab": 0.0, "slab_with_the_adsorbate": 0.0, "of_which_on_the_adsorbate_by_hirshfeld": 0.0}, "vibrations": {"about": "Harmonic and unscaled. The slab is fixed but for atoms bonded to the adsorbate (unless 6.5 or more times as heavy as their partner), so some modes are partly the slab's. The zero-point change is with all of it fixed. The adsorbed list has only modes with over 12% of their kinetic energy on the adsorbate. Modes against the surface are rough, and those under 100 cm⁻¹ aren't listed.", "free_per_cm": [1230, 1227, 1079, 700, 505, 505], "adsorbed_per_cm": [1253, 976, 955, 884, 665, 627, 621, 485, 481, 276, 273, 219, 124, 113], "change_of_zero_point_energy_on_adsorption_eV": 0.06}, "other_relaxed_structures": [{"binding": "It has become CHF3 (with H from the slab, with no bond to the surface). Within the slab 1 N–H bond opened.", "energy_from_the_same_zero_eV": -2.2}], "structure": {"about": "In Å, from the slab's nearest atom, with z along the outward normal.", "cell_ang": [[10.347, 0.0, 0.0], [-5.174, 8.961, 0.0], [0.0, 0.0, 27.0]], "adsorbate": ["C 0.00 0.02 1.35", "F -0.69 -1.02 1.97", "F 1.24 -0.05 1.95", "F -0.57 1.13 1.94"], "nearest_atoms_of_the_slab": ["N 0.00 0.00 0.00", "H -0.64 -2.61 0.70", "H -0.02 2.92 0.86", "H 2.56 -1.45 0.86", "H 2.56 1.43 0.86", "H -2.53 1.47 0.87", "H -2.63 -1.49 0.86", "N 0.06 -2.95 0.04", "N 0.00 2.98 -0.15", "N -2.58 -1.53 -0.15", "N 2.60 -1.51 -0.15", "N -2.59 1.48 -0.15", "N 2.59 1.48 -0.15", "H 0.79 -3.32 0.65", "Ti 0.87 1.50 -1.22", "Ti -1.73 -0.02 -1.21", "Ti 0.89 -1.47 -1.24", "Ti -1.72 2.97 -1.22", "Ti 3.46 -0.01 -1.22"]}}, "as_the_other_functionals_relaxed_it": {"rev-vdW-DF2": {"lattice_longer_by_percent": 0.1, "bond_from_its_C_to_N_ang": 1.35}, "vdW-DF2": {"lattice_longer_by_percent": 2.5, "binding": "Its C is bonded to 1 N of the surface. Within the slab 1 N–H bond opened and 1 N–H bond formed.", "bond_from_its_C_to_N_ang": 1.34}}, "orbital_levels_from_the_vacuum_eV": {"about": "An empty level within 1.2 eV of the vacuum is left out.", "r²SCAN+rVV10": {"free_adsorbate": {"highest_filled": -6.77, "lowest_empty": -2.92}}}, "runs_below": "They are those on the slab with its adsorbate, and any that ran out of memory. The references' had like inputs, and are left out with their warnings. The first steps were stopped after six on purpose, which the DFT code can call a failure.", "run_times": ["relaxations with a learned potential, and not DFT (124 atoms): 33 s on one shared H100.", "search for poses with the learned potential PET-MAD-S 1.6.0 and D3 (124 atoms): 1,200 s on 16 vCPUs (AMD EPYC).", "r²SCAN+rVV10 first steps from several poses in the DFT code, 3 runs (124 atoms): 296 to 2,756 s each on 8 vCPUs (AMD EPYC, Intel Xeon).", "r²SCAN+rVV10 relaxation, 2 runs (124 atoms): 239 to 435 s each on 8 vCPUs (Intel Xeon).", "r²SCAN+rVV10 forces at displaced structures, for vibrations, in the DFT code (124 atoms): 1,687 s on 8 vCPUs (AMD EPYC).", "r²SCAN+rVV10 single point (124 atoms): 760 s on 16 vCPUs (AMD EPYC).", "r²SCAN+rVV10 single point (124 atoms): 391 s on 8 vCPUs (Intel Xeon).", "rev-vdW-DF2 relaxation (124 atoms): 168 s on 8 vCPUs (AMD EPYC).", "rev-vdW-DF2 single point (124 atoms): 128 s on 8 vCPUs (Intel Xeon).", "vdW-DF2 relaxation (124 atoms): 342 s on 8 vCPUs (AMD EPYC).", "vdW-DF2 single point (124 atoms): 130 s on 8 vCPUs (AMD EPYC)."]}